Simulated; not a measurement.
{"material": "amorphous Mg₀.₆Al₀.₄O₁.₂ on Si", "family": "amorphous insulators on silicon, germanium and other cubic channels", "design": {"channel": "Si", "host": "Mg", "guest": "Al", "share": 0.4, "nitrogen": 0}, "what": "one periodic stack of amorphous Mg₀.₆Al₀.₄O₁.₂ and Si(001), with two interfaces", "formula": "Al26Mg39O94Si88", "method": "A stack is periodic, with two abrupt interfaces on Si(001), and has no native oxide, interlayer, hydrogen or fixed charge. The insulator has just enough extra anions to take the electrons of the faces' cut bonds. The insulator was melted and quenched between the faces by the learned potential PET-MAD, with every mass set to 25 u, under restraints that keep the channel whole, its back bonds free of anions, the anions apart and the film unpolarised. Then r²SCAN relaxed it for up to about eight steps at one k-point, with the channel's inner planes held, and lined up the two sides by the potentials at their atoms. The insulator's edges are medians over 6 cells of the glass alone, which PET-MAD quenched and r²SCAN relaxed. They are from PBE0 with 1/ε∞ of exact exchange, in one snapshot of PET-MAD's zero-point and 300 K vibrations. The channel's edges are HSE06's at r²SCAN's lattice, with the valence edge raised as spin–orbit coupling raises r²SCAN's. The code is our DFT code, but for the channel's lattice and spin–orbit shift and the glass's ε∞, which are VASP's.", "check_against_measurements": {"summary": "This method failed its check, against internal photoemission from one group on 12 channels and photoemission from seven groups on silicon. Between channels, a change in the insulator's conduction edge over the channel's valence edge was 0.68 eV off (root mean square), where 0.5 was allowed and predicting no change gives 0.70. A change of insulator was 0.69 eV off for electrons, against 0.64, and 0.87 for holes, against 0.92. Without silica, both were about twice as far off as predicting no change. Against internal photoemission, the conduction edges of insulators other than silica lay 0.5 eV too low on silicon, on average, and 0.5 eV too high on germanium. Barriers for holes were 0.7 eV too high on average, and Al₂O₃'s and HfO₂'s on silicon 0.9 to 2.3 eV too high. Nine of the alloy channels weren't compared, SiGe among them. The channel's gap, which the barrier for electrons subtracts, is unchecked, as are the density, the permittivity and the bonds.", "properties": {}}, "caveats": ["The potential feels no long-range field, and it sets where the ions near the interface end up, and so the interface's dipole. Melting eight pairs again in r²SCAN moved their mean barriers by up to 0.7 eV, and the standard errors leave that out.", "A stack has a gap if r²SCAN gives it over 0.3 eV at its one k-point. The others are averaged in, and the mean is unsound if they are the majority.", "By our own rule, a cell is partly crystallised if its cations' strongest Bragg peak is over half a perfect crystal's. Glassy ones have 0.15 to 0.4 of it, and some lie between.", "The hybrid's gaps of these glasses can miss those of real films by about 2 eV either way. Silica's is 9.9 eV against a measured 8.9 (Afanas'ev and Stesmans, 2000)."], "against_photoemission": "This very pair wasn't compared. In the check's MgO on Si, the insulator's conduction edge over the channel's valence edge is 0.80 eV below one group's measured value, and the barrier for holes is 0.31 eV above what follows from that group's gap of the insulator. This design may miss by another amount.", "this_stack": {"electron_barrier_ev": 1.46, "hole_barrier_ev": 3.822, "r2scan_gap_at_one_k_point_ev": 1.258}, "mean_of_all_stacks": {"electron_barrier_ev": 1.496, "hole_barrier_ev": 3.786, "percent_with_a_gap": 90.0}, "partly_crystallised": false, "strongest_bragg_peak_of_the_cations": 0.196, "mean_atom_of_the_channel_faces": {"bonds_to_insulator_anions": 2.0, "bonds_to_insulator_cations": 0.125, "bonds_along_the_face": 0.0, "share_with_under_four_bonds": 0.0}, "largest_force_left_ev_angstrom": 0.076, "quench_ps": 13.8, "structure_from_learned_potential": {"lattice_angstrom": [[10.88, 0.0, 0.0], [0.0, 10.88, 0.0], [0.0, 0.0, 32.617]], "sites_fractional": [["Si", 0.9815, 0.9932, 0.4196], ["Si", 0.2712, 0.2752, 0.4114], ["Si", 0.0316, 0.5324, 0.4208], ["Si", 0.2497, 0.726, 0.4127], ["Si", 0.5065, 0.0241, 0.4162], ["Si", 0.7145, 0.2353, 0.4184], ["Si", 0.4756, 0.4832, 0.4097], ["Si", 0.7815, 0.7785, 0.421], ["Si", 0.1176, 0.3798, 0.3764], ["Si", 0.3737, 0.1276, 0.3721], ["Si", 0.1277, 0.879, 0.3791], ["Si", 0.3735, 0.6212, 0.3677], ["Si", 0.6239, 0.3749, 0.373], ["Si", 0.8672, 0.1281, 0.3784], ["Si", 0.6251, 0.8755, 0.3795], ["Si", 0.8822, 0.6323, 0.3786], ["Si", 0.9954, 0.2496, 0.3354], ["Si", 0.2474, 0.9984, 0.3339], ["Si", 0.004, 0.7543, 0.3348], ["Si", 0.244, 0.4941, 0.3312], ["Si", 0.501, 0.251, 0.3314], ["Si", 0.7476, 0.0004, 0.335], ["Si", 0.5048, 0.754, 0.3335], ["Si", 0.7553, 0.5048, 0.3354], ["Si", 0.125, 0.125, 0.2919], ["Si", 0.375, 0.375, 0.2919], ["Si", 0.125, 0.625, 0.2919], ["Si", 0.375, 0.875, 0.2919], ["Si", 0.625, 0.125, 0.2919], ["Si", 0.875, 0.375, 0.2919], ["Si", 0.625, 0.625, 0.2919], ["Si", 0.875, 0.875, 0.2919], ["Si", 0.0, 0.0, 0.2502], ["Si", 0.25, 0.25, 0.2502], ["Si", 0.0, 0.5, 0.2502], ["Si", 0.25, 0.75, 0.2502], ["Si", 0.5, 0.0, 0.2502], ["Si", 0.75, 0.25, 0.2502], ["Si", 0.5, 0.5, 0.2502], ["Si", 0.75, 0.75, 0.2502], ["Si", 0.125, 0.375, 0.2085], ["Si", 0.375, 0.125, 0.2085], ["Si", 0.125, 0.875, 0.2085], ["Si", 0.375, 0.625, 0.2085], ["Si", 0.625, 0.375, 0.2085], ["Si", 0.875, 0.125, 0.2085], ["Si", 0.625, 0.875, 0.2085], ["Si", 0.875, 0.625, 0.2085], ["Si", 0.0, 0.25, 0.1668], ["Si", 0.25, 0.0, 0.1668], ["Si", 0.0, 0.75, 0.1668], ["Si", 0.25, 0.5, 0.1668], ["Si", 0.5, 0.25, 0.1668], ["Si", 0.75, 0.0, 0.1668], ["Si", 0.5, 0.75, 0.1668], ["Si", 0.75, 0.5, 0.1668], ["Si", 0.125, 0.125, 0.1251], ["Si", 0.375, 0.375, 0.1251], ["Si", 0.125, 0.625, 0.1251], ["Si", 0.375, 0.875, 0.1251], ["Si", 0.625, 0.125, 0.1251], ["Si", 0.875, 0.375, 0.1251], ["Si", 0.625, 0.625, 0.1251], ["Si", 0.875, 0.875, 0.1251], ["Si", 0.0031, 0.9974, 0.0823], ["Si", 0.2451, 0.2517, 0.0839], ["Si", 0.9987, 0.5039, 0.0825], ["Si", 0.2481, 0.7499, 0.0842], ["Si", 0.5026, 0.0029, 0.0819], ["Si", 0.7525, 0.2439, 0.0827], ["Si", 0.5066, 0.4975, 0.084], ["Si", 0.7452, 0.7559, 0.0809], ["Si", 0.1296, 0.3825, 0.0407], ["Si", 0.3626, 0.1204, 0.0431], ["Si", 0.1246, 0.8679, 0.0398], ["Si", 0.3851, 0.6331, 0.0459], ["Si", 0.6275, 0.3677, 0.0413], ["Si", 0.8801, 0.1213, 0.0395], ["Si", 0.6315, 0.8912, 0.0354], ["Si", 0.8648, 0.6218, 0.0402], ["Si", 0.9831, 0.2736, 0.0024], ["Si", 0.2651, 0.9734, 0.9976], ["Si", 0.9806, 0.7564, 0.9999], ["Si", 0.2854, 0.4918, 0.0041], ["Si", 0.473, 0.2634, 0.005], ["Si", 0.7893, 0.9888, 0.9886], ["Si", 0.4822, 0.7755, 0.0012], ["Si", 0.7644, 0.4729, 0.9973], ["O", 0.8111, 0.3057, 0.7943], ["O", 0.045, 0.2054, 0.6017], ["O", 0.9668, 0.3501, 0.5344], ["Mg", 0.5125, 0.1167, 0.7744], ["O", 0.591, 0.9407, 0.8838], ["O", 0.305, 0.9183, 0.6638], ["O", 0.2383, 0.7972, 0.5638], ["Mg", 0.5427, 0.1283, 0.4943], ["O", 0.8965, 0.2423, 0.6802], ["Mg", 0.4583, 0.5464, 0.9405], ["O", 0.7245, 0.719, 0.4629], ["O", 0.3711, 0.3821, 0.423], ["O", 0.3986, 0.3091, 0.6761], ["Mg", 0.984, 0.0734, 0.922], ["Mg", 0.5156, 0.5115, 0.8593], ["Al", 0.671, 0.3293, 0.8252], ["O", 0.4013, 0.0669, 0.7301], ["O", 0.9353, 0.5567, 0.8206], ["Al", 0.3484, 0.719, 0.8636], ["O", 0.2105, 0.9813, 0.5096], ["O", 0.2899, 0.3698, 0.7491], ["Al", 0.4459, 0.9976, 0.8655], ["Mg", 0.9841, 0.2236, 0.8234], ["Al", 0.453, 0.2783, 0.6274], ["Mg", 0.9214, 0.0488, 0.614], ["Mg", 0.6649, 0.0743, 0.5892], ["O", 0.482, 0.4035, 0.9045], ["Mg", 0.0381, 0.7238, 0.7835], ["Mg", 0.314, 0.1642, 0.9356], ["O", 0.2023, 0.2122, 0.5308], ["O", 0.7249, 0.7766, 0.541], ["Mg", 0.7868, 0.6517, 0.8334], ["O", 0.4908, 0.1905, 0.9624], ["O", 0.1433, 0.631, 0.4301], ["Al", 0.0991, 0.5926, 0.6496], ["O", 0.4207, 0.5659, 0.591], ["O", 0.5485, 0.9053, 0.6792], ["Mg", 0.1005, 0.5205, 0.8436], ["Mg", 0.5973, 0.4143, 0.4917], ["Mg", 0.6671, 0.9264, 0.722], ["O", 0.2184, 0.5723, 0.6836], ["O", 0.7777, 0.7001, 0.8915], ["Al", 0.9677, 0.8281, 0.6845], ["Mg", 0.7309, 0.0593, 0.8762], ["O", 0.4113, 0.1472, 0.8851], ["Mg", 0.8952, 0.8038, 0.9211], ["Mg", 0.1698, 0.0218, 0.6557], ["O", 0.5412, 0.7054, 0.9625], ["Mg", 0.3056, 0.2101, 0.7137], ["Mg", 0.0812, 0.7248, 0.5799], ["O", 0.8044, 0.183, 0.5948], ["Mg", 0.3057, 0.889, 0.7985], ["O", 0.222, 0.3049, 0.9128], ["Al", 0.9956, 0.1325, 0.7035], ["O", 0.4333, 0.0086, 0.8123], ["Mg", 0.629, 0.5227, 0.7178], ["O", 0.7717, 0.9324, 0.6108], ["O", 0.7301, 0.2994, 0.4632], ["O", 0.8443, 0.4163, 0.6055], ["Mg", 0.6026, 0.7708, 0.9078], ["O", 0.2403, 0.2334, 0.4594], ["O", 0.5082, 0.5645, 0.6756], ["Mg", 0.6526, 0.8158, 0.6376], ["Mg", 0.9492, 0.9253, 0.8253], ["O", 0.3494, 0.7618, 0.4474], ["Mg", 0.148, 0.8525, 0.8731], ["O", 0.4454, 0.0033, 0.4611], ["Mg", 0.5278, 0.7059, 0.4668], ["O", 0.8451, 0.0694, 0.8259], ["Mg", 0.7355, 0.2996, 0.6375], ["Al", 0.157, 0.1174, 0.4884], ["Al", 0.4041, 0.9238, 0.7051], ["O", 0.9532, 0.123, 0.7552], ["O", 0.8104, 0.8097, 0.704], ["Mg", 0.8633, 0.835, 0.5709], ["O", 0.0148, 0.4682, 0.9031], ["O", 0.8604, 0.7837, 0.795], ["O", 0.0986, 0.3595, 0.813], ["O", 0.3929, 0.3892, 0.9925], ["O", 0.4724, 0.6558, 0.8893], ["O", 0.6709, 0.2262, 0.8659], ["O", 0.7354, 0.5097, 0.5114], ["Al", 0.4732, 0.7058, 0.7667], ["O", 0.578, 0.3788, 0.6175], ["Al", 0.7941, 0.6566, 0.5139], ["O", 0.9871, 0.9174, 0.8878], ["O", 0.72, 0.5025, 0.9516], ["O", 0.986, 0.4881, 0.4654], ["O", 0.9959, 0.2021, 0.8806], ["O", 0.5261, 0.5347, 0.4531], ["O", 0.8802, 0.8636, 0.9814], ["Al", 0.2854, 0.4789, 0.5803], ["O", 0.2484, 0.4576, 0.5268], ["O", 0.4782, 0.7865, 0.5172], ["O", 0.6116, 0.0221, 0.5347], ["Al", 0.9106, 0.3948, 0.6955], ["O", 0.9463, 0.6673, 0.5388], ["O", 0.4793, 0.5426, 0.7557], ["O", 0.1481, 0.5552, 0.5975], ["O", 0.6795, 0.0746, 0.7542], ["O", 0.7542, 0.4393, 0.6821], ["O", 0.1498, 0.1591, 0.6937], ["O", 0.3738, 0.8727, 0.9861], ["O", 0.5137, 0.1335, 0.6164], ["Mg", 0.1322, 0.5926, 0.9276], ["O", 0.6937, 0.6322, 0.625], ["Al", 0.8778, 0.4596, 0.782], ["O", 0.0226, 0.7391, 0.6398], ["O", 0.7769, 0.5653, 0.7552], ["Mg", 0.3995, 0.7333, 0.5711], ["Al", 0.1429, 0.4299, 0.7669], ["Mg", 0.3462, 0.3223, 0.8724], ["Al", 0.418, 0.4124, 0.7824], ["Al", 0.9207, 0.2947, 0.5816], ["O", 0.9878, 0.4161, 0.7425], ["Mg", 0.8296, 0.5226, 0.906], ["Mg", 0.2133, 0.695, 0.7265], ["O", 0.0199, 0.9227, 0.5749], ["Mg", 0.4277, 0.9782, 0.6248], ["O", 0.0181, 0.7046, 0.9541], ["O", 0.3682, 0.4471, 0.8308], ["O", 0.1939, 0.6644, 0.8749], ["Mg", 0.3643, 0.475, 0.6955], ["O", 0.5207, 0.85, 0.5941], ["Al", 0.8147, 0.5333, 0.6391], ["O", 0.5412, 0.3026, 0.7901], ["O", 0.0553, 0.7758, 0.7253], ["O", 0.8808, 0.3784, 0.9917], ["Mg", 0.3451, 0.8815, 0.4908], ["Al", 0.5933, 0.8664, 0.5449], ["O", 0.3106, 0.3207, 0.5969], ["O", 0.7975, 0.0375, 0.9405], ["O", 0.399, 0.7273, 0.8131], ["O", 0.0355, 0.0753, 0.457], ["O", 0.1598, 0.5886, 0.7761], ["Al", 0.7801, 0.7292, 0.7514], ["O", 0.6854, 0.4877, 0.8399], ["O", 0.2417, 0.0517, 0.5971], ["Al", 0.8086, 0.1317, 0.7775], ["O", 0.3262, 0.8804, 0.8735], ["Al", 0.1754, 0.9442, 0.5614], ["O", 0.4657, 0.2919, 0.5042], ["Al", 0.1967, 0.205, 0.5849], ["Mg", 0.856, 0.3904, 0.4917], ["Mg", 0.5552, 0.245, 0.9103], ["O", 0.2737, 0.5596, 0.9599], ["Al", 0.5503, 0.5377, 0.6255], ["O", 0.0234, 0.2239, 0.9576], ["Al", 0.0643, 0.3117, 0.9118], ["O", 0.6118, 0.1276, 0.4317], ["O", 0.6214, 0.7661, 0.7555], ["Mg", 0.0585, 0.5033, 0.5248], ["O", 0.362, 0.8, 0.7395], ["O", 0.9623, 0.5205, 0.6651], ["Al", 0.3069, 0.3178, 0.5059], ["O", 0.121, 0.8643, 0.8131], ["O", 0.8828, 0.885, 0.4341], ["O", 0.2095, 0.0329, 0.9563], ["O", 0.9882, 0.9904, 0.6704]]}, "structure_after_r2scan": {"lattice_angstrom": [[10.88, 0.0, 0.0], [0.0, 10.88, 0.0], [0.0, 0.0, 32.617]], "sites_fractional": [["Si", 0.9812, 0.9916, 0.4199], ["Si", 0.2719, 0.2749, 0.4118], ["Si", 0.0319, 0.5325, 0.4209], ["Si", 0.2481, 0.725, 0.4125], ["Si", 0.5071, 0.0237, 0.4162], ["Si", 0.7148, 0.234, 0.4184], ["Si", 0.4744, 0.4823, 0.4105], ["Si", 0.7819, 0.7781, 0.4216], ["Si", 0.1177, 0.3791, 0.3768], ["Si", 0.3738, 0.1271, 0.3724], ["Si", 0.1272, 0.8789, 0.3794], ["Si", 0.373, 0.6208, 0.3681], ["Si", 0.6232, 0.3749, 0.3736], ["Si", 0.8683, 0.1279, 0.3787], ["Si", 0.6248, 0.8742, 0.3799], ["Si", 0.8818, 0.6322, 0.3791], ["Si", 0.9957, 0.2493, 0.3352], ["Si", 0.247, 0.998, 0.3338], ["Si", 0.0038, 0.7537, 0.3348], ["Si", 0.2441, 0.4933, 0.3313], ["Si", 0.5009, 0.2509, 0.3316], ["Si", 0.7478, 0.0003, 0.3351], ["Si", 0.5043, 0.7531, 0.3335], ["Si", 0.7549, 0.5045, 0.3354], ["Si", 0.125, 0.125, 0.2919], ["Si", 0.375, 0.375, 0.2919], ["Si", 0.125, 0.625, 0.2919], ["Si", 0.375, 0.875, 0.2919], ["Si", 0.625, 0.125, 0.2919], ["Si", 0.875, 0.375, 0.2919], ["Si", 0.625, 0.625, 0.2919], ["Si", 0.875, 0.875, 0.2919], ["Si", 0.0, 0.0, 0.2502], ["Si", 0.25, 0.25, 0.2502], ["Si", 0.0, 0.5, 0.2502], ["Si", 0.25, 0.75, 0.2502], ["Si", 0.5, 0.0, 0.2502], ["Si", 0.75, 0.25, 0.2502], ["Si", 0.5, 0.5, 0.2502], ["Si", 0.75, 0.75, 0.2502], ["Si", 0.125, 0.375, 0.2085], ["Si", 0.375, 0.125, 0.2085], ["Si", 0.125, 0.875, 0.2085], ["Si", 0.375, 0.625, 0.2085], ["Si", 0.625, 0.375, 0.2085], ["Si", 0.875, 0.125, 0.2085], ["Si", 0.625, 0.875, 0.2085], ["Si", 0.875, 0.625, 0.2085], ["Si", 0.0, 0.25, 0.1668], ["Si", 0.25, 0.0, 0.1668], ["Si", 0.0, 0.75, 0.1668], ["Si", 0.25, 0.5, 0.1668], ["Si", 0.5, 0.25, 0.1668], ["Si", 0.75, 0.0, 0.1668], ["Si", 0.5, 0.75, 0.1668], ["Si", 0.75, 0.5, 0.1668], ["Si", 0.125, 0.125, 0.1251], ["Si", 0.375, 0.375, 0.1251], ["Si", 0.125, 0.625, 0.1251], ["Si", 0.375, 0.875, 0.1251], ["Si", 0.625, 0.125, 0.1251], ["Si", 0.875, 0.375, 0.1251], ["Si", 0.625, 0.625, 0.1251], ["Si", 0.875, 0.875, 0.1251], ["Si", 0.0035, 0.9965, 0.0826], ["Si", 0.2447, 0.2514, 0.0838], ["Si", 0.9992, 0.502, 0.0827], ["Si", 0.2497, 0.7484, 0.0846], ["Si", 0.5024, 0.0021, 0.082], ["Si", 0.754, 0.2426, 0.0831], ["Si", 0.5061, 0.4973, 0.0843], ["Si", 0.7456, 0.7549, 0.0812], ["Si", 0.1289, 0.3816, 0.0401], ["Si", 0.36, 0.1173, 0.0436], ["Si", 0.1235, 0.8646, 0.0409], ["Si", 0.3849, 0.6315, 0.0458], ["Si", 0.6266, 0.3652, 0.0426], ["Si", 0.8816, 0.1199, 0.0395], ["Si", 0.6313, 0.8893, 0.0356], ["Si", 0.8634, 0.6179, 0.041], ["Si", 0.982, 0.2726, 0.0019], ["Si", 0.2608, 0.9702, 0.9983], ["Si", 0.9821, 0.7498, 0.0014], ["Si", 0.2876, 0.4892, 0.004], ["Si", 0.4741, 0.2589, 0.0065], ["Si", 0.7931, 0.9836, 0.9894], ["Si", 0.4807, 0.7752, 0.0014], ["Si", 0.7617, 0.4696, 0.9985], ["O", 0.8208, 0.2971, 0.7961], ["O", 0.0482, 0.2013, 0.6024], ["O", 0.9688, 0.3458, 0.5349], ["Mg", 0.5215, 0.1064, 0.7763], ["O", 0.5963, 0.9342, 0.8852], ["O", 0.3121, 0.9137, 0.6645], ["O", 0.2394, 0.7927, 0.5656], ["Mg", 0.5452, 0.1258, 0.4942], ["O", 0.9029, 0.2295, 0.6822], ["Mg", 0.4704, 0.5379, 0.9416], ["O", 0.7273, 0.7174, 0.4639], ["O", 0.3694, 0.3825, 0.425], ["O", 0.4007, 0.2947, 0.6753], ["Mg", 0.0077, 0.0605, 0.9238], ["Mg", 0.5266, 0.4995, 0.8605], ["Al", 0.6839, 0.3186, 0.8281], ["O", 0.4116, 0.0548, 0.7317], ["O", 0.9499, 0.5504, 0.819], ["Al", 0.3566, 0.7079, 0.8644], ["O", 0.2108, 0.9773, 0.5104], ["O", 0.3017, 0.3601, 0.7498], ["Al", 0.4501, 0.9883, 0.8672], ["Mg", 0.0019, 0.2082, 0.8225], ["Al", 0.4553, 0.2705, 0.6265], ["Mg", 0.9237, 0.0431, 0.6163], ["Mg", 0.6687, 0.0671, 0.5889], ["O", 0.49, 0.3928, 0.9057], ["Mg", 0.0462, 0.7111, 0.7846], ["Mg", 0.3153, 0.1593, 0.937], ["O", 0.206, 0.2079, 0.5311], ["O", 0.7245, 0.7709, 0.5422], ["Mg", 0.8016, 0.6421, 0.8348], ["O", 0.4934, 0.1841, 0.9643], ["O", 0.1431, 0.6308, 0.4313], ["Al", 0.1024, 0.5837, 0.6504], ["O", 0.4224, 0.5615, 0.592], ["O", 0.5577, 0.8948, 0.6801], ["Mg", 0.1144, 0.5109, 0.8424], ["Mg", 0.599, 0.4122, 0.4916], ["Mg", 0.6756, 0.9175, 0.723], ["O", 0.2213, 0.5595, 0.6844], ["O", 0.7836, 0.6915, 0.8926], ["Al", 0.9752, 0.8185, 0.6865], ["Mg", 0.7407, 0.0489, 0.8786], ["O", 0.4136, 0.1376, 0.887], ["Mg", 0.9009, 0.7932, 0.9224], ["Mg", 0.174, 0.0138, 0.6566], ["O", 0.5406, 0.7049, 0.9628], ["Mg", 0.3151, 0.1964, 0.7146], ["Mg", 0.0822, 0.7199, 0.5816], ["O", 0.8074, 0.1763, 0.5954], ["Mg", 0.312, 0.8809, 0.7985], ["O", 0.227, 0.3029, 0.9144], ["Al", 0.003, 0.1226, 0.7061], ["O", 0.4359, 0.0024, 0.8142], ["Mg", 0.6343, 0.5134, 0.7188], ["O", 0.7752, 0.9268, 0.6113], ["O", 0.7319, 0.2968, 0.4635], ["O", 0.8445, 0.4083, 0.6061], ["Mg", 0.6085, 0.7644, 0.9082], ["O", 0.2404, 0.2303, 0.4597], ["O", 0.5096, 0.5494, 0.6773], ["Mg", 0.6546, 0.8101, 0.6367], ["Mg", 0.9565, 0.9141, 0.8269], ["O", 0.3483, 0.7602, 0.4474], ["Mg", 0.1563, 0.8397, 0.8739], ["O", 0.4459, 0.0021, 0.4612], ["Mg", 0.5273, 0.706, 0.4655], ["O", 0.8515, 0.0576, 0.8277], ["Mg", 0.7344, 0.2926, 0.6371], ["Al", 0.1583, 0.1142, 0.4888], ["Al", 0.4134, 0.9139, 0.7051], ["O", 0.9646, 0.1157, 0.7585], ["O", 0.8198, 0.8009, 0.7066], ["Mg", 0.8657, 0.834, 0.5696], ["O", 0.0129, 0.457, 0.9027], ["O", 0.8679, 0.7739, 0.7966], ["O", 0.1107, 0.3483, 0.8128], ["O", 0.3948, 0.3849, 0.994], ["O", 0.4828, 0.6452, 0.8892], ["O", 0.6808, 0.2157, 0.8687], ["O", 0.7372, 0.5058, 0.5123], ["Al", 0.4809, 0.698, 0.7679], ["O", 0.5787, 0.3727, 0.6175], ["Al", 0.7948, 0.653, 0.5144], ["O", 0.9961, 0.9044, 0.8895], ["O", 0.7113, 0.4998, 0.9532], ["O", 0.9873, 0.4863, 0.4657], ["O", 0.018, 0.1836, 0.8799], ["O", 0.5268, 0.5337, 0.4539], ["O", 0.8818, 0.8564, 0.983], ["Al", 0.2879, 0.4738, 0.5805], ["O", 0.2507, 0.4539, 0.5272], ["O", 0.4779, 0.7832, 0.5168], ["O", 0.6145, 0.0171, 0.5344], ["Al", 0.9163, 0.3834, 0.6956], ["O", 0.9474, 0.6658, 0.5396], ["O", 0.4923, 0.535, 0.7589], ["O", 0.151, 0.5488, 0.5983], ["O", 0.689, 0.0661, 0.7558], ["O", 0.7587, 0.4282, 0.6831], ["O", 0.1571, 0.1478, 0.6958], ["O", 0.3713, 0.8718, 0.9867], ["O", 0.5179, 0.1264, 0.6161], ["Mg", 0.1325, 0.5807, 0.9276], ["O", 0.6948, 0.6239, 0.6273], ["Al", 0.8884, 0.4498, 0.7821], ["O", 0.0287, 0.7312, 0.6418], ["O", 0.7829, 0.5555, 0.7571], ["Mg", 0.4011, 0.7279, 0.5707], ["Al", 0.1528, 0.4193, 0.7665], ["Mg", 0.3521, 0.3155, 0.8738], ["Al", 0.4276, 0.4046, 0.784], ["Al", 0.9232, 0.2887, 0.5819], ["O", 0.9963, 0.4061, 0.7425], ["Mg", 0.8185, 0.5066, 0.9052], ["Mg", 0.2218, 0.6832, 0.7271], ["O", 0.0223, 0.9191, 0.5768], ["Mg", 0.4261, 0.9742, 0.6231], ["O", 0.0228, 0.6955, 0.9564], ["O", 0.3757, 0.4404, 0.8322], ["O", 0.2011, 0.6527, 0.8754], ["Mg", 0.3653, 0.459, 0.6949], ["O", 0.522, 0.8457, 0.5938], ["Al", 0.8171, 0.5244, 0.6401], ["O", 0.5521, 0.2964, 0.7933], ["O", 0.0651, 0.766, 0.7267], ["O", 0.8774, 0.3752, 0.9908], ["Mg", 0.3458, 0.8804, 0.4902], ["Al", 0.5936, 0.8617, 0.5443], ["O", 0.313, 0.316, 0.5971], ["O", 0.8036, 0.0301, 0.9414], ["O", 0.4044, 0.7221, 0.8137], ["O", 0.0359, 0.0706, 0.4581], ["O", 0.1712, 0.5771, 0.7763], ["Al", 0.7865, 0.7201, 0.7532], ["O", 0.7039, 0.4745, 0.8466], ["O", 0.2451, 0.0471, 0.5975], ["Al", 0.8174, 0.1226, 0.7796], ["O", 0.3341, 0.8685, 0.8761], ["Al", 0.1767, 0.9394, 0.5619], ["O", 0.4679, 0.2884, 0.5049], ["Al", 0.199, 0.2004, 0.585], ["Mg", 0.8581, 0.3877, 0.4919], ["Mg", 0.5593, 0.2322, 0.9116], ["O", 0.2781, 0.5543, 0.9594], ["Al", 0.5515, 0.5306, 0.6266], ["O", 0.0232, 0.2216, 0.9573], ["Al", 0.069, 0.3033, 0.9111], ["O", 0.6129, 0.1261, 0.4321], ["O", 0.6287, 0.759, 0.7572], ["Mg", 0.0605, 0.4992, 0.5247], ["O", 0.3704, 0.7899, 0.7396], ["O", 0.9657, 0.5105, 0.6654], ["Al", 0.309, 0.3144, 0.5057], ["O", 0.1282, 0.8538, 0.8141], ["O", 0.882, 0.8851, 0.4355], ["O", 0.2026, 0.0285, 0.9565], ["O", 0.9937, 0.981, 0.6728]]}, "definitions": "The barrier for holes is the channel's valence edge less the insulator's, and that for electrons is the insulator's conduction edge less the channel's. By our own rule, the glass's valence edge passes over one filled level for every 20 anions, which in oxides usually puts it 0.2 to 0.7 eV under the highest, and with nitrogen can put it further. Its conduction edge passes over up to as many empty levels that are spread over fewer than ten atoms.", "run_times": ["r²SCAN and HSE06 on the channel's crystal in our DFT code (8 atoms): 26 s on 16 vCPUs (Intel Xeon).", "melt, quench and vibrations of the glass with PET-MAD, 6 runs (132 atoms): 1,480 to 3,333 s each on 4 vCPUs (AMD EPYC, Intel Xeon).", "r²SCAN relaxation of the glass in our DFT code, 6 runs (132 atoms): 103 to 296 s each on 16 vCPUs (AMD EPYC).", "levels of the glass in our DFT code, once with HSE06 and twice with dielectric-dependent PBE0, 6 runs (132 atoms): 271 to 443 s each on 16 vCPUs (AMD EPYC).", "melt and quench of the insulator on the channel with PET-MAD, 10 runs (247 atoms): 664 to 3,543 s each on 16 vCPUs (AMD EPYC, Intel Xeon).", "r²SCAN relaxation of the stack in our DFT code, 10 runs (247 atoms): 98 to 469 s each on 16 vCPUs (AMD EPYC, Intel Xeon)."]}